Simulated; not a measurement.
{"formula": "Y3Ru2Ga4", "space_group": "C2/m", "property": "plasma frequency and Fermi velocity", "method": {"name": "r²SCAN", "program": "The DFT code and BoltzTraP2 26.3.1", "known_error": "In our tests on 28 metals, its plasma frequencies missed the measured ones by 13% in the median and were mostly too high, most of all in the magnets Fe and FeSn, at 1.7 and 2.6 times the measured."}, "notes": ["BoltzTraP2 interpolated the bands from 2664 irreducible k-points. The sums over the Fermi surface are at 300 K, without spin–orbit coupling. The plasma frequency is Drude's, unscreened. All electrons are taken to have one mean free path λ, which isn't calculated. Correlations that make electrons heavier are left out."], "values": {"plasma_frequency_eV": 2.58, "rms_fermi_velocity_1e5_m_per_s": 3.51, "resistivity_times_mean_free_path_1e-16_ohm_m2": 28.3, "lowest_plasma_frequency_eV": 1.93, "highest_plasma_frequency_eV": 3.35, "resistivity_times_mean_free_path_along_best_axis_1e-16_ohm_m2": 19.5, "resistivity_times_mean_free_path_along_worst_axis_1e-16_ohm_m2": 38.8}, "structure": {"cell": {"a": 10.37, "b": 4.308, "c": 8.303, "beta": 105.07}, "sites": [["Y", "2a", 0, 0, 0], ["Y", "4i", 0.3817, 0, 0.6224], ["Ru", "4i", 0.2903, 0, 0.2399], ["Ga", "4i", 0.097, 0, 0.65], ["Ga", "4i", 0.296, 0, 0.9389]], "relaxed_in": "r²SCAN", "starting_structure": "a calculated one from the Alexandria database"}, "ground_state": {"method": "r²SCAN", "program": "dft", "energy_above_hull_meV_per_atom": 55, "magnetic_order": "none"}, "notes_on_the_results": {"notes": ["The plasma frequency is 3.35 eV along b, 2.22 at 15° from the normal to the ab plane and 1.93 at 15° from a, with a root mean square of 2.58. On their own k-mesh, these sums have 0.41 states per eV and atom at the Fermi level.", "The resistivity times λ is 19.5 × 10⁻¹⁶ Ω m² along b, 34.5 at 14° from the normal to the ab plane and 38.8 at 14° from a, with a harmonic mean of 28.3.", "The remaining notes are on the crystal's structure and ground state.", "Another structure of this formula, one from Alexandria in space group C2/m too but with its atoms arranged differently, lies 33 meV per atom below the crystal."]}, "run_times": {"this_property": ["r²SCAN single point with band energies, 8 runs (9 atoms, 240 k-points): from 10 s (bands at 349 k-points) to 57 s (bands at 320 k-points) on 16 vCPUs, summing to 3.8 min.", "BoltzTraP2, band interpolation and Boltzmann transport, 4 runs (9 atoms, 6 bands): from 4 s (134 irreducible k-points) to 34 s (2,664 irreducible k-points) on 4 vCPUs (Intel Xeon), summing to 48 s.", "Together these used 65 vCPU-minutes."]}}